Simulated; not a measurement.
{"formula": "CaB3O3(OH)5·4H2O", "space_group": "P2_1/c", "property": "the elastic constants, and the bulk, shear and Young's moduli", "method": {"name": "small strains, starting from the crystal as relaxed in LAK", "program": "VASP 6.6.1", "run_in": "LAK", "as_run": ["VASP strained the relaxed crystal, in LAK."], "in_general": "The cell is strained slightly along each independent direction, its atoms are relaxed, and the elastic constants are read from the stresses, in the ground state's own method and magnetic order. The moduli are Hill's means for a dense polycrystal at 0 K. They say how a perfect crystal gives at first, and nothing of when it yields or breaks. Our DFT code, VASP or ABINIT gives the forces and stresses, and our own scripts fit the constants to them. Outside our DFT code they also relax the atoms, and they correct VASP's stress for its cutoff.", "caveats": ["The moduli of chains, molecules or separate atoms can depend strongly on how dispersion forces are treated. In our tests on seven such crystals, rVV10 multiplied r²SCAN's bulk modulus by 1.0 to 2.1, most in a noble gas and least in those with hydrogen bonds."]}, "notes": ["VASP strained the relaxed crystal, in LAK.", "The moduli of chains, molecules or separate atoms can depend strongly on how dispersion forces are treated. In our tests on seven such crystals, rVV10 multiplied r²SCAN's bulk modulus by 1.0 to 2.1, most in a noble gas and least in those with hydrogen bonds."], "values": {"bulk_modulus_in_GPa": 34, "shear_modulus_in_GPa": 15, "Young's_modulus_in_GPa": 39}, "structure": {"cell": {"a": 8.288, "b": 12.089, "c": 10.56, "beta": 114.16}, "sites": [["Ca", "4e", 0.1639, 0.1285, 0.0352], ["H", "4e", 0.0267, 0.706, 0.7814], ["H", "4e", 0.1765, 0.7371, 0.0144], ["H", "4e", 0.2255, -0.0288, 0.4494], ["H", "4e", 0.1675, 0.1225, 0.5762], ["H", "4e", 0.3053, 0.0932, 0.3244], ["H", "4e", 0.3242, 0.6049, 0.6388], ["H", "4e", 0.3418, 0.6146, 0.8359], ["H", "4e", 0.3541, 0.1643, 0.5923], ["H", "4e", 0.2908, 0.1184, 0.8294], ["H", "4e", 0.3648, 0.7408, 0.8231], ["H", "4e", 0.3597, 0.2182, 0.3321], ["H", "4e", 0.4176, 0.6223, 0.1639], ["H", "4e", 0.5149, 0.6078, 0.5611], ["B", "4e", 0.0208, 0.537, 0.7565], ["B", "4e", 0.1735, 0.6077, 0.426], ["B", "4e", 0.2158, 0.5706, 0.2097], ["O", "4e", -0.0046, 0.6522, 0.707], ["O", "4e", 0.025, 0.5303, 0.3686], ["O", "4e", 0.0969, 0.0137, 0.6713], ["O", "4e", 0.0952, 0.7111, 0.4497], ["O", "4e", 0.206, 0.5164, 0.8533], ["O", "4e", 0.2271, 0.1802, 0.5473], ["O", "4e", 0.2606, 0.6277, 0.3304], ["O", "4e", 0.2953, 0.5952, 0.1201], ["O", "4e", 0.3073, 0.5605, 0.5573], ["O", "4e", 0.356, 0.1495, 0.2823], ["O", "4e", 0.3727, 0.1464, 0.9186], ["O", "4e", 0.4147, 0.6695, 0.8137]], "relaxed_in": "LAK", "starting_structure": "one from the Crystallography Open Database (Clark, Acta Crystallographica, 1959, doi:10.1107/S0365110X59000457), to which we added H by geometry"}, "notes_on_the_results": {"notes": ["Elastic constants in GPa (atoms relaxed under strains of about 1%, x along a and y in the plane of a and b): C₁₁ = 59.3, C₁₂ = 20.4, C₁₃ = 25.0, C₂₂ = 59.5, C₂₃ = 24.4, C₃₃ = 54.1, C₄₄ = 21.6, C₅₅ = 10.1, C₆₆ = 13.9, C₁₅ = −0.7, C₂₅ = −2.8, C₃₅ = −7.8, C₄₆ = −4.0.", "A polycrystal, by Hill's mean: bulk modulus 33.9 GPa, shear modulus 14.9 GPa, Young's modulus 38.9 GPa, Poisson's ratio 0.31."]}, "run_times": {"this_calculation": ["The learned potential PET-OMat, finite-difference Hessian to precondition DFT's relaxation, 9 runs (116 atoms): 60 s to 2.7 min each on 4 vCPUs (AMD EPYC), summing to 18 min.", "VASP, LAK relaxation in a fixed cell for the elastic constants, 9 runs (116 atoms, 20 k-points): from 32 min (4 steps) to 3.9 h (21 steps) on 32 vCPUs, summing to 19 h.", "Together these used 622 vCPU-hours."]}}